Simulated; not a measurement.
{"material": "C2/m CoGe(001) on Fm-3m HoTe(100)", "family": "joints between two conductors", "design": {"substrate": "HoTe", "film": "CoGe", "fit": 1}, "method": "One abrupt interface between two stoichiometric slabs in vacuum, at 0 K, with the film strained to the substrate. Indices are on the axes of each space group's standard setting. Each crystal was relaxed beforehand in r²SCAN+rVV10 in VASP. The learned potential PET-MAD ranked its faces and endings, and with D3 chose the arrangement, and but for magnetic metals and some other magnets set the film's thinning and inner displacements and each slab's far face, which DFT holds as they are. r²SCAN+rVV10 in our DFT code (PAW, 480 eV, dipole correction) relaxed up to 6 Å on each side of the interface, and the same atoms of each slab alone, for up to three pairs of endings. The values are those of the pair with the highest work of separation less the cost of its two cuts, which is the potential's less what the bare slabs gain in DFT.", "check_against_measurements": {"summary": "The works were compared with published values for 30 pairs. The 6 pairs of solid elements, whose values rest on estimated surface energies, were 0.27 J/m² off (root mean square), but the 24 of a metal on a carbide, nitride or boride, mostly measured as liquid drops and then raised by 28% (the median by which the solid metals' calculated surface energies exceed their liquids' measured surface tensions), were 1.3 J/m² too high on average, and their differences hardly beat predicting none (1.15 against 1.26 J/m²). The work functions of 41 faces, nearly all of elements, were 0.31 eV off, and 0.11 eV too low on average. Works between other compounds, and the distance, are unchecked. About a fifth of the library was added after this comparison: most of its magnets, ordered alloys and semimetals, every crystal of over 24 atoms, and those with Pr, Nd or a noble gas.", "properties": {"work of separation": {"bar": "missed, with an error in a change of 1.18 J/m², against a bar of 0.45 and 1.44 for predicting no change", "least_change_taken_as_resolved": "1.45 J/m²"}, "contact potential": {"bar": "missed, with an error in a change of 0.41 eV, against a bar of 0.30 and 0.82 for predicting no change", "least_change_taken_as_resolved": "0.45 eV"}}}, "known_limit": "Where our DFT code holds a lanthanide's 4f shell in the core, it uses pslibrary's PAW files with an added f projector. That projector was set by agreement with VASP, so a repeat in VASP isn't wholly independent.", "warnings": ["The 4f electrons of Ho are held in the core, as for a trivalent atom, by pslibrary's PAW files with an added f projector that was set by agreement with VASP.", "Nothing tests how far the two crystals would react in time, or whether this interface could be grown. Other faces, endings or oxygen contents can give very different values."], "caution": "Some of these results are doubtful; see the notes after them.", "substrate": {"formula": "HoTe", "space_group": "Fm-3m", "lattice_lengths_A": [6.089, 6.089, 6.089], "face": "(100)", "cells_in_the_ending": 1, "outer_planes_before_relaxing": "HoTe, HoTe at 3.0 Å", "on_the_relaxed_bare_face": "each element's outermost atom lies at a depth of 0.0 Å for Te and 0.7 Å for Ho", "bare_work_function_eV": 3.32}, "film": {"formula": "CoGe", "space_group": "C2/m", "lattice_lengths_A": [11.555, 3.704, 4.861], "face": "(001)", "cells_in_the_ending": 1, "outer_planes_before_relaxing": "Co, Ge at 0.9 Å, CoGe at 1.5 Å, Co at 2.4 Å", "on_the_relaxed_bare_face": "each element's outermost atom lies at a depth of 0.0 Å for Co and 0.7 Å for Ge", "note": "The lattice lengths are the unstrained crystal's, and the bare levels the strained film's.", "bare_work_function_eV": 4.19}, "fit": "5 cells of CoGe(001) on 6 of HoTe(100), with [1-10] along [001], in 111.2 Å² and 168 atoms; the film is strained by +4.0% and +0.0% in the plane and −1.1% along its normal", "values": {"work_of_separation_J_per_m2": 2.47, "shortest_distance_across_A": 2.49, "contact_potential_eV": 0.88}, "standard_errors": {}, "definitions": {"work_of_separation_J_per_m2": "The energy to part the interface into two relaxed slabs, with the film still strained.", "shortest_distance_across_A": "The shortest distance between an atom of the substrate and one of the film.", "contact_potential_eV": "The film's work function less the substrate's, on the bare faces that join."}, "search": ["the learned potential PET-MAD, with D3's dispersion, relaxed 30 placings of 3 pairs of endings, and has a work of separation of 2.30 J/m² for this one", "HoTe ends, before relaxing and in one cell of its face, in HoTe, HoTe at 3.0 Å", "CoGe ends, before relaxing and in one cell of its face, in Co, Ge at 0.9 Å, CoGe at 1.5 Å, Co at 2.4 Å", "the potential has no spin, and was given Y in place of Ho"], "other_endings": ["in the same DFT with CoGe ending in CoGe, Ge at 0.7 Å, Co at 1.6 Å, Ge at 2.4 Å, which ranks 0.97 J/m² behind: contact potential +1.02 eV and work of separation 1.70 J/m², with a bare work function of 4.34 eV for CoGe and Co–Ho nearest across (its joined cell's furthest atom, of Ho, moved 1.10 Å)", "in the same DFT with CoGe ending in Ge, CoGe at 0.6 Å, Co at 1.5 Å, CoGe at 2.5 Å, which ranks 0.97 J/m² behind: contact potential +1.45 eV and work of separation 1.50 J/m², with a bare work function of 4.77 eV for CoGe and Co–Ho nearest across (its joined cell's furthest atom, of Ho, moved 1.54 Å; less sure, for a rearranged joined cell and a slab that may have changed form)"], "bonding": "shortest distance across 2.49 Å (Co–Te, the film's atom first); contacts within 1.17 times their covalent radii and 0.7 Å of both atoms' shortest: Co–Te 3.6 per nm² at 2.49–2.60 Å, Co–Ho 14.4 per nm² at 2.68–3.47 Å, Ge–Ho 11.7 per nm² at 2.82–3.35 Å", "structure": {"cell_A": [[4.305, 4.305, 0.0], [-12.916, 12.916, 0.0], [0.0, 0.0, 38.4]], "symbols": "Ho Te Ho Te Ho Te Ho Te Ho Te Ho Te Ho Te Ho Te Ho Te Ho Te Ho Te Ho Te Ho Te Ho Te Ho Te Ho Te Ho Te Ho Te Ho Te Ho Te Ho Te Ho Te Ho Te Ho Te Ge Ge Co Co Co Ge Ge Co Ge Ge Co Co Co Ge Ge Co Ge Ge Co Co Co Ge Ge Co Ge Ge Co Co Co Ge Ge Co Ge Ge Co Co Co Ge Ge Co Ge Ge Co Co Co Ge Ge Co Ge Ge Co Co Co Ge Ge Co Ge Ge Co Co Co Ge Ge Co Ge Ge Co Co Co Ge Ge Co Ge Ge Co Co Co Ge Ge Co Ge Ge Co Co Co Ge Ge Co Ge Ge Co Co Co Ge Ge Co Ge Ge Co Co Co Ge Ge Co Ge Ge Co Co Co Ge Ge Co Ge Ge Co Co Co Ge Ge Co", "substrate_atoms": 48, "positions_from_the_learned_potential_A": [[-6.45, 10.73, 7.27], [-4.3, 12.88, 6.58], [-4.3, 12.88, 9.68], [-6.45, 10.73, 10.23], [-6.41, 10.77, 13.21], [-8.57, 8.62, 13.13], [-8.47, 8.74, 16.69], [-6.36, 10.88, 16.15], [-6.45, 15.04, 7.27], [-8.6, 12.88, 6.58], [-8.6, 12.88, 9.68], [-6.45, 15.03, 10.23], [-10.71, 10.77, 13.3], [-8.58, 12.92, 13.05], [-8.74, 12.85, 17.38], [-6.6, 15.02, 16.32], [-2.14, 6.43, 7.27], [0.01, 8.58, 6.58], [0.01, 8.57, 9.68], [-2.14, 6.42, 10.23], [-2.12, 6.46, 13.32], [-4.28, 4.29, 13.2], [-0.05, 8.39, 16.54], [-2.26, 6.35, 16.37], [-2.14, 10.73, 7.27], [-4.3, 8.58, 6.58], [-4.3, 8.57, 9.68], [-2.14, 10.73, 10.23], [-2.15, 10.75, 13.27], [-4.28, 8.59, 13.06], [-4.26, 8.74, 17.23], [-6.36, 6.48, 16.27], [-10.75, 15.04, 7.27], [-8.6, 17.19, 6.58], [-8.6, 17.18, 9.68], [-10.75, 15.03, 10.23], [-10.8, 15.0, 13.31], [-8.62, 17.15, 13.05], [4.1, 4.16, 17.32], [1.89, 2.16, 16.28], [2.16, 6.43, 7.27], [0.01, 4.27, 6.58], [0.01, 4.27, 9.68], [2.16, 6.42, 10.23], [2.17, 6.4, 13.25], [-0.0, 4.27, 13.01], [-0.11, 4.37, 17.8], [-2.09, 2.1, 16.22], [-11.07, 13.89, 31.82], [3.83, 4.12, 31.17], [-11.33, 11.61, 31.05], [-9.33, 14.76, 30.54], [-11.5, 13.68, 29.48], [1.82, 3.12, 29.45], [-7.65, 15.6, 28.82], [-9.69, 14.58, 28.07], [-11.76, 13.54, 27.14], [2.83, 3.62, 26.69], [-7.94, 15.45, 26.48], [-10.09, 14.38, 25.66], [-12.24, 13.31, 24.84], [1.1, 2.75, 24.63], [-8.4, 15.22, 24.14], [-10.46, 14.17, 23.3], [-12.48, 13.11, 22.46], [2.06, 3.23, 21.94], [-8.7, 15.07, 21.81], [-10.83, 13.99, 20.93], [-8.61, 17.18, 20.12], [-10.81, 11.94, 19.68], [-9.05, 14.85, 19.52], [-11.13, 14.1, 18.59], [0.12, 4.42, 31.82], [-2.2, 3.26, 31.17], [-0.13, 2.14, 31.05], [1.86, 5.29, 30.54], [-0.31, 4.21, 29.48], [0.1, 6.56, 29.45], [-0.76, 1.82, 28.82], [1.51, 5.11, 28.07], [-0.56, 4.07, 27.14], [1.11, 7.07, 26.69], [-1.05, 1.67, 26.48], [1.11, 4.91, 25.66], [-1.05, 3.84, 24.84], [-0.62, 6.19, 24.63], [2.79, 5.75, 24.14], [0.72, 4.74, 23.27], [-1.29, 3.69, 22.46], [0.43, 6.72, 21.92], [2.58, 5.54, 21.79], [0.37, 4.54, 20.83], [-1.87, 3.36, 20.23], [0.25, 2.33, 19.98], [2.21, 5.26, 19.46], [0.35, 6.71, 19.5], [-1.6, 7.86, 31.82], [-3.92, 6.7, 31.17], [-1.86, 5.59, 31.05], [-4.16, 4.43, 30.54], [-2.03, 7.65, 29.48], [-1.62, 10.01, 29.45], [-2.48, 5.27, 28.82], [-0.22, 8.56, 28.07], [-2.29, 7.52, 27.14], [-4.92, 6.21, 26.69], [-2.77, 5.12, 26.48], [-0.62, 8.35, 25.66], [-2.77, 7.28, 24.84], [-2.35, 9.63, 24.63], [-3.24, 4.89, 24.14], [-0.98, 8.16, 23.27], [-3.07, 7.19, 22.46], [-5.66, 5.85, 21.88], [-3.49, 4.79, 21.75], [-1.4, 7.96, 20.89], [-3.74, 6.95, 20.21], [-1.72, 5.68, 20.01], [-4.24, 4.76, 19.36], [-1.8, 7.61, 18.55], [-3.32, 11.31, 31.82], [-5.65, 10.15, 31.17], [-3.58, 9.03, 31.05], [-5.89, 7.87, 30.54], [-3.75, 11.1, 29.48], [-7.65, 9.15, 29.45], [-4.2, 8.71, 28.82], [-6.24, 7.7, 28.07], [-4.01, 10.96, 27.14], [-6.64, 9.65, 26.69], [-4.49, 8.56, 26.48], [-6.64, 7.49, 25.66], [-4.49, 10.73, 24.84], [-8.37, 8.77, 24.63], [-4.96, 8.33, 24.14], [-7.04, 7.26, 23.28], [-4.8, 10.58, 22.41], [-7.5, 9.22, 21.96], [-5.32, 8.26, 21.82], [-3.13, 11.42, 20.88], [-5.18, 10.36, 20.05], [-3.06, 9.22, 19.81], [-5.83, 8.13, 19.54], [-3.25, 11.24, 18.48], [-9.35, 10.45, 31.82], [-7.37, 13.59, 31.17], [-5.3, 12.47, 31.05], [-7.61, 11.32, 30.54], [-9.78, 10.24, 29.48], [-9.37, 12.59, 29.45], [-5.93, 12.16, 28.82], [-7.96, 11.14, 28.07], [-10.04, 10.1, 27.14], [-8.36, 13.09, 26.69], [-6.22, 12.01, 26.48], [-8.36, 10.93, 25.66], [-6.22, 14.17, 24.84], [-10.09, 12.22, 24.63], [-6.68, 11.78, 24.14], [-8.78, 10.74, 23.27], [-6.51, 14.0, 22.42], [-9.1, 12.68, 21.89], [-6.98, 11.56, 21.77], [-9.19, 10.49, 20.86], [-7.02, 13.67, 20.11], [-4.85, 12.66, 19.59], [-7.38, 11.21, 19.44], [-9.5, 10.43, 18.5]], "relaxed_positions_A": [[-6.45, 10.73, 7.27], [-4.3, 12.88, 6.58], [-4.3, 12.88, 9.68], [-6.45, 10.73, 10.23], [-6.42, 10.75, 13.2], [-8.58, 8.61, 13.09], [-8.46, 8.72, 16.66], [-6.33, 10.85, 16.1], [-6.45, 15.04, 7.27], [-8.6, 12.88, 6.58], [-8.6, 12.88, 9.68], [-6.45, 15.03, 10.23], [-10.74, 10.76, 13.28], [-8.6, 12.9, 13.0], [-8.68, 12.87, 17.36], [-6.53, 15.02, 16.27], [-2.14, 6.43, 7.27], [0.01, 8.58, 6.58], [0.01, 8.57, 9.68], [-2.14, 6.42, 10.23], [-2.12, 6.44, 13.29], [-4.28, 4.29, 13.18], [0.0, 8.39, 16.59], [-2.23, 6.39, 16.32], [-2.14, 10.73, 7.27], [-4.3, 8.58, 6.58], [-4.3, 8.57, 9.68], [-2.14, 10.73, 10.23], [-2.16, 10.74, 13.26], [-4.29, 8.57, 13.0], [-4.27, 8.7, 17.23], [-6.37, 6.44, 16.23], [-10.75, 15.04, 7.27], [-8.6, 17.19, 6.58], [-8.6, 17.18, 9.68], [-10.75, 15.03, 10.23], [-10.78, 15.02, 13.31], [-8.62, 17.16, 13.0], [4.15, 4.14, 17.34], [1.91, 2.17, 16.26], [2.16, 6.43, 7.27], [0.01, 4.27, 6.58], [0.01, 4.27, 9.68], [2.16, 6.42, 10.23], [2.18, 6.41, 13.24], [0.01, 4.28, 12.97], [-0.09, 4.42, 17.79], [-2.08, 2.07, 16.19], [-11.12, 13.86, 31.79], [3.78, 4.09, 31.14], [-11.37, 11.58, 31.02], [-9.37, 14.73, 30.51], [-11.54, 13.65, 29.45], [1.78, 3.09, 29.43], [-7.69, 15.57, 28.79], [-9.73, 14.55, 28.04], [-11.8, 13.51, 27.11], [2.79, 3.59, 26.66], [-7.98, 15.42, 26.45], [-10.13, 14.35, 25.63], [-12.29, 13.28, 24.81], [1.06, 2.72, 24.6], [-8.45, 15.19, 24.11], [-10.5, 14.14, 23.27], [-12.51, 13.1, 22.41], [2.04, 3.2, 21.92], [-8.72, 15.05, 21.79], [-10.84, 13.99, 20.9], [-8.59, 17.2, 20.07], [-10.79, 11.91, 19.64], [-9.01, 14.85, 19.51], [-11.04, 14.05, 18.53], [0.08, 4.39, 31.79], [-2.24, 3.23, 31.14], [-0.18, 2.11, 31.02], [1.82, 5.26, 30.51], [-0.35, 4.18, 29.45], [0.06, 6.53, 29.43], [-0.8, 1.79, 28.79], [1.46, 5.08, 28.04], [-0.61, 4.04, 27.11], [1.07, 7.04, 26.66], [-1.09, 1.64, 26.45], [1.06, 4.88, 25.63], [-1.09, 3.81, 24.81], [-0.67, 6.16, 24.6], [2.75, 5.72, 24.11], [0.68, 4.71, 23.23], [-1.31, 3.66, 22.39], [0.39, 6.69, 21.89], [2.54, 5.53, 21.76], [0.37, 4.51, 20.78], [-1.86, 3.35, 20.14], [0.28, 2.32, 19.84], [2.21, 5.26, 19.44], [0.34, 6.69, 19.48], [-1.64, 7.83, 31.79], [-3.97, 6.67, 31.14], [-1.9, 5.56, 31.02], [-4.21, 4.4, 30.51], [-2.07, 7.62, 29.45], [-1.67, 9.98, 29.43], [-2.53, 5.24, 28.79], [-0.26, 8.53, 28.04], [-2.33, 7.48, 27.11], [-4.96, 6.18, 26.66], [-2.81, 5.09, 26.45], [-0.66, 8.32, 25.63], [-2.82, 7.25, 24.81], [-2.39, 9.6, 24.6], [-3.28, 4.86, 24.11], [-1.01, 8.14, 23.24], [-3.09, 7.16, 22.43], [-5.68, 5.83, 21.86], [-3.52, 4.76, 21.71], [-1.43, 7.94, 20.84], [-3.72, 6.95, 20.17], [-1.73, 5.67, 19.97], [-4.21, 4.74, 19.37], [-1.78, 7.69, 18.5], [-3.37, 11.28, 31.79], [-5.69, 10.12, 31.14], [-3.62, 9.0, 31.02], [-5.93, 7.84, 30.51], [-3.79, 11.07, 29.45], [-7.69, 9.12, 29.43], [-4.25, 8.68, 28.79], [-6.29, 7.67, 28.04], [-4.05, 10.93, 27.11], [-6.68, 9.62, 26.66], [-4.54, 8.53, 26.45], [-6.69, 7.46, 25.63], [-4.54, 10.7, 24.81], [-8.42, 8.74, 24.6], [-5.0, 8.3, 24.11], [-7.07, 7.24, 23.25], [-4.82, 10.58, 22.38], [-7.49, 9.23, 21.93], [-5.32, 8.24, 21.79], [-3.13, 11.44, 20.85], [-5.19, 10.37, 20.05], [-3.1, 9.24, 19.79], [-5.83, 8.14, 19.51], [-3.23, 11.23, 18.43], [-9.39, 10.42, 31.79], [-7.41, 13.56, 31.14], [-5.34, 12.44, 31.02], [-7.65, 11.29, 30.51], [-9.82, 10.21, 29.45], [-9.42, 12.56, 29.43], [-5.97, 12.13, 28.79], [-8.01, 11.11, 28.04], [-10.08, 10.07, 27.11], [-8.41, 13.06, 26.66], [-6.26, 11.97, 26.45], [-8.41, 10.9, 25.63], [-6.26, 14.14, 24.81], [-10.14, 12.19, 24.6], [-6.72, 11.75, 24.11], [-8.81, 10.72, 23.25], [-6.52, 13.98, 22.38], [-9.12, 12.66, 21.86], [-7.01, 11.56, 21.75], [-9.18, 10.47, 20.83], [-6.99, 13.68, 20.07], [-4.82, 12.66, 19.51], [-7.38, 11.27, 19.43], [-9.45, 10.44, 18.46]], "largest_force_eV_per_A": 0.028}, "notes_on_the_results": {"warnings": ["The joined cell has rearranged, moving an atom of Ho in HoTe by 1.5 Å and an atom of Co in CoGe by 2.6 Å, and another search could end elsewhere.", "Alone, the slab of CoGe has rearranged, moving an atom of Co by 2.8 Å, much as in the joined cell. Its bare levels are that slab's, and the work is measured against it."]}, "run_times": ["structure search with the learned potential PET-MAD and D3 (168 atoms): 330 s on 16 vCPUs (Intel Xeon).", "r²SCAN+rVV10 relaxation of a slab in our DFT code, 7 runs (48 to 168 atoms): 156 to 2,788 s each on 16 vCPUs (AMD EPYC, Intel Xeon).", "r²SCAN+rVV10 single point of a slab in our DFT code, 3 runs (168 atoms): 381 to 638 s each on 60 vCPUs (Intel Xeon).", "r²SCAN+rVV10 single point of a slab in our DFT code, 4 runs (48 to 120 atoms): 98 to 506 s each on 16 vCPUs (Intel Xeon)."]}